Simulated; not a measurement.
{"formula": "Fe4N", "space_group": "Pm-3m", "property": "relaxed structure and ground state", "method": {"name": "LDA", "program": "dft", "in_general": "The crystal is relaxed with density functional theory in a plane-wave PAW code, using LDA, the local density approximation, with spin. DFT starts from a learned potential's guess (PET-MAD or PET-OMat) where that lies near the starting structure, and from the starting structure too where the guess goes far. A few collinear magnetic orders are tried wherever a moment survives, and the relaxation keeps the starting symmetry unless such an order lowers it. All this is at 0 K, for perfectly ordered crystals, without zero-point energy, spin–orbit coupling, a Hubbard U or long-range dispersion forces.", "caveats": ["Its PAW files were made for PBE, and in tests two programs' LDA formation energies typically differed by 0.01 eV per atom, and by 0.02 in oxides.", "This is the accepted structure, with N in an octahedron of Fe. It has also been described in P-43m."]}, "values": {"volume_Å3_per_atom": 9.51, "density_g_per_cm3": 8.29, "formation_energy_eV_per_atom": -0.085, "band_gap_eV": 0.0, "magnetic_order": "antiferromagnetic", "net_spin_moment_μB_per_formula_unit": 0.0, "largest_atomic_spin_moment_μB": 2.8}, "structure": {"cell": {"a": 3.622}, "sites": [["Fe", "1a", 0, 0, 0], ["Fe", "3c", 0, 0.5, 0.5], ["N", "1b", 0.5, 0.5, 0.5]], "relaxed_in": "LDA", "starting_structure": "a calculated one from the Alexandria database", "before_relaxation": {"space_group": "Pm-3m", "cell": {"a": 3.793}, "sites": [["Fe", "1a", 0, 0, 0], ["Fe", "3c", 0, 0.5, 0.5], ["N", "1b", 0.5, 0.5, 0.5]]}}, "notes_on_the_results": {"notes": ["Relaxed Fe₄N: space group Pm-3m, 5 atoms in the primitive cell, 9.51 Å³ per atom, 8.29 g/cm³", "Neighbours: Fe1 has 12 Fe at 2.56 Å [cuboctahedron]. Fe2 has 2 N at 1.81 Å (180° apart) and 12 Fe at 2.56 Å. N has 6 Fe at 1.81 Å [NFe₆ octahedron].", "Formation energy: −0.085 eV per atom, from hcp Fe (space group P6_3/mmc; LDA puts this form 160 meV per atom lower than bcc Fe) and N₂ molecules.", "Magnetism: antiferromagnetic, with no net moment. Spins are parallel out to 2.56 Å, and opposed in 1/3 of the Fe1–Fe1 pairs at 3.62 Å and in 1/3 of the Fe2–Fe2 pairs at 3.62 Å. The spins form alternating (100) layers, 3.6 Å apart. The pairs that N bridges at over 140° are Fe–N–Fe at 3.62 Å (180°), all opposed. The moments within atomic spheres, whose radii are about 0.4 of each atom's shortest bond and so grow with it, are Fe1 ±2.80; Fe2 ±1.40 and 0.00 μB.", "This is the lowest state found from 15 collinear starts. On the structure relaxed from parallel spins, rougher runs with fewer k-points give the states these energies in meV per magnetic atom, by the share of pairs that are opposed: this order (none of Fe1–Fe2 at 2.57 Å, 1/3 of Fe1–Fe1 at 3.63 Å and all of bridged Fe2–Fe2 at 3.63 Å), −8.9; parallel (1.1 to 2.9 μB on Fe), 0; 1/4 of Fe1–Fe2 at 2.57 Å, half of Fe1–Fe1 at 3.63 Å and half of bridged Fe2–Fe2 at 3.63 Å (0.8 to 2.8 μB on Fe), +28. With each relaxed and with the full k-points, this state lies 15.0 meV per magnetic atom below parallel spins. The list leaves out further states, from +44 up. The atoms that count as magnetic here are half of the Fe.", "This order strains the crystal by up to 0.8%, which is averaged out in the structure above. Before that averaging, 2/3 of Fe2 has 2 N at 1.80 Å and 1/3 has 2 N at 1.83 Å.", "Band gap (LDA): none, so it is a metal. The density of states at the Fermi level, averaged over about 0.1 eV, is 0.80 per eV per atom."]}, "run_times": {"this_calculation": ["The learned potential PET-OMat, first guess at the structure, which DFT may not use (5 atoms): 9 s on 4 vCPUs (AMD EPYC).", "LDA single point, 16 runs: from 3 s (5 atoms, 686 k-points, spin-polarised, light settings) to 90 s (10 atoms, 1,024 k-points, spin-polarised) on 4 vCPUs, summing to 4.2 min.", "LDA relaxation, 2 runs (5 atoms, 686 k-points, spin-polarised): 10 s (7 steps) and 49 s (5 steps) on 4 vCPUs.", "LDA relaxation (10 atoms, 384 k-points, spin-polarised, 7 steps): 9 s on 16 vCPUs (AMD EPYC).", "LDA single point, 8 runs (spin-polarised, light settings): from 7 s to 2.4 min (both of those: 5 atoms, 686 k-points) on 4 vCPUs, summing to 6.0 min.", "LDA single point with band energies (10 atoms, 1,024 k-points, bands at 214 k-points, spin-polarised): 25 s on 16 vCPUs (Intel Xeon).", "Together these used 55 vCPU-minutes."]}}